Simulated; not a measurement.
{"material": "amorphous Si₀.₇Hf₀.₃O₁.₇₁N₀.₁₉ on Si", "family": "amorphous insulators on silicon, germanium and other cubic channels", "design": {"channel": "Si", "host": "Si", "guest": "Hf", "share": 0.3, "nitrogen": 0.1}, "what": "one cell of amorphous Si₀.₇Hf₀.₃O₁.₇₁N₀.₁₉", "formula": "Hf12N8O68Si28", "method": "Quenched from the melt with the learned potential PET-MAD, which also gave the vibrations, and relaxed with its cell in r²SCAN (our DFT code). The gap with vibrations is from one snapshot, so its difference from the gap at rest is noisy. A gap is at Γ. It passes over one filled level for every 20 anions, and up to as many empty ones that are spread over fewer than ten atoms. The optical permittivity is from r²SCAN in VASP.", "check_against_measurements": {"summary": "This method failed its check, against internal photoemission from one group on 12 channels and photoemission from seven groups on silicon. Between channels, a change in the insulator's conduction edge over the channel's valence edge was 0.68 eV off (root mean square), where 0.5 was allowed and predicting no change gives 0.70. A change of insulator was 0.69 eV off for electrons, against 0.64, and 0.87 for holes, against 0.92. Without silica, both were about twice as far off as predicting no change. Against internal photoemission, the conduction edges of insulators other than silica lay 0.5 eV too low on silicon, on average, and 0.5 eV too high on germanium. Barriers for holes were 0.7 eV too high on average, and Al₂O₃'s and HfO₂'s on silicon 0.9 to 2.3 eV too high. Nine of the alloy channels weren't compared, SiGe among them. The channel's gap, which the barrier for electrons subtracts, is unchecked, as are the density, the permittivity and the bonds.", "properties": {}}, "caveats": ["By our own rule, a cell is partly crystallised if its cations' strongest Bragg peak is over half a perfect crystal's. Glassy ones have 0.15 to 0.4 of it, and some lie between.", "The hybrid's gaps of these glasses can miss those of real films by about 2 eV either way. Silica's is 9.9 eV against a measured 8.9 (Afanas'ev and Stesmans, 2000)."], "quench_ps": 13.8, "partly_crystallised": false, "density_g_cm3": 3.732, "optical_permittivity_zz": 2.528, "gap_ev": {"r2scan": 5.26, "hse06": 6.28, "dielectric_dependent_pbe0": 8.404, "dielectric_dependent_pbe0_with_vibrations": 8.169}, "cations": {"Hf": {"anions_around": 5.583, "median_bond_angstrom": 2.078}, "Si": {"anions_around": 4.0, "median_bond_angstrom": 1.63}}, "largest_force_left_ev_angstrom": 0.04, "structure_from_learned_potential": {"lattice_angstrom": [[12.253, 0.0, 0.0], [0.0, 12.253, 0.0], [0.0, 0.0, 12.253]], "sites_fractional": [["O", 0.1821, 0.1905, 0.319], ["N", 0.2868, 0.2222, 0.0301], ["O", 0.822, 0.6769, 0.5371], ["O", 0.1221, 0.3964, 0.3768], ["Hf", 0.3331, 0.5244, 0.6471], ["O", 0.7419, 0.4865, 0.6368], ["O", 0.122, 0.0556, 0.8018], ["Si", 0.8909, 0.0823, 0.4535], ["Si", 0.9324, 0.2222, 0.0115], ["Si", 0.4281, 0.9593, 0.4813], ["O", 0.115, 0.9063, 0.6483], ["Hf", 0.7837, 0.0733, 0.9857], ["Si", 0.1676, 0.8103, 0.2114], ["O", 0.4217, 0.9566, 0.6122], ["Hf", 0.9956, 0.6832, 0.3877], ["O", 0.9361, 0.8324, 0.2619], ["Hf", 0.9005, 0.8412, 0.8445], ["Si", 0.9157, 0.4249, 0.8894], ["Si", 0.2446, 0.3506, 0.0713], ["Si", 0.9113, 0.318, 0.5165], ["O", 0.0853, 0.8519, 0.8578], ["O", 0.4434, 0.5346, 0.5261], ["O", 0.1821, 0.267, 0.831], ["O", 0.8707, 0.6079, 0.3336], ["Si", 0.1024, 0.4515, 0.4955], ["Si", 0.1582, 0.8512, 0.9782], ["O", 0.5039, 0.451, 0.2626], ["N", 0.8713, 0.7446, 0.9834], ["O", 0.6868, 0.7678, 0.1778], ["O", 0.4821, 0.11, 0.015], ["O", 0.3607, 0.6843, 0.6799], ["Hf", 0.1653, 0.1295, 0.9428], ["O", 0.6387, 0.3236, 0.698], ["O", 0.0458, 0.5694, 0.4838], ["O", 0.8585, 0.5324, 0.9384], ["N", 0.091, 0.8176, 0.0934], ["Si", 0.4843, 0.682, 0.7287], ["Si", 0.6781, 0.9514, 0.4615], ["N", 0.0039, 0.8419, 0.4636], ["O", 0.3884, 0.8428, 0.4304], ["O", 0.6226, 0.4697, 0.4648], ["O", 0.8259, 0.3746, 0.8096], ["O", 0.0281, 0.3631, 0.561], ["O", 0.1944, 0.9777, 0.995], ["O", 0.953, 0.0324, 0.3463], ["Si", 0.385, 0.0109, 0.7261], ["O", 0.6753, 0.6644, 0.9097], ["O", 0.3513, 0.4191, 0.1123], ["O", 0.9205, 0.2078, 0.4462], ["O", 0.3429, 0.0459, 0.4295], ["N", 0.3494, 0.0491, 0.1712], ["O", 0.3537, 0.6401, 0.3522], ["Si", 0.1573, 0.3977, 0.8528], ["Si", 0.3997, 0.9237, 0.135], ["O", 0.26, 0.4433, 0.7809], ["O", 0.1284, 0.9273, 0.2879], ["Si", 0.195, 0.3219, 0.2997], ["N", 0.3137, 0.8321, 0.2155], ["O", 0.1818, 0.421, 0.9797], ["O", 0.4878, 0.0295, 0.8086], ["O", 0.4972, 0.5475, 0.7409], ["Hf", 0.5035, 0.5616, 0.3774], ["Si", 0.3931, 0.162, 0.0977], ["O", 0.9374, 0.352, 0.9963], ["Hf", 0.912, 0.8484, 0.0978], ["O", 0.5967, 0.7103, 0.662], ["O", 0.3241, 0.3506, 0.3159], ["O", 0.26, 0.7709, 0.942], ["N", 0.4866, 0.77, 0.8415], ["O", 0.6173, 0.8605, 0.9915], ["O", 0.7622, 0.0523, 0.4423], ["O", 0.2137, 0.4731, 0.5589], ["O", 0.9482, 0.0285, 0.5609], ["O", 0.8489, 0.6856, 0.7841], ["Si", 0.8085, 0.6475, 0.9071], ["Si", 0.7638, 0.3656, 0.6946], ["Si", 0.1602, 0.9358, 0.7692], ["Si", 0.6448, 0.8794, 0.117], ["O", 0.6922, 0.8581, 0.3665], ["O", 0.5118, 0.7429, 0.2927], ["Hf", 0.2495, 0.0507, 0.303], ["Si", 0.6227, 0.7865, 0.8842], ["O", 0.7063, 0.8958, 0.5752], ["Hf", 0.5702, 0.4509, 0.6218], ["O", 0.4168, 0.3689, 0.6497], ["Hf", 0.7516, 0.7619, 0.6503], ["O", 0.4711, 0.2407, 0.8501], ["O", 0.404, 0.897, 0.0057], ["O", 0.9073, 0.9538, 0.9666], ["Hf", 0.3466, 0.2782, 0.7609], ["Si", 0.6448, 0.7547, 0.3029], ["O", 0.6589, 0.6379, 0.3613], ["Si", 0.3675, 0.8363, 0.8919], ["O", 0.0524, 0.1771, 0.0406], ["N", 0.3007, 0.9182, 0.7926], ["O", 0.4546, 0.2477, 0.1802], ["O", 0.5305, 0.9203, 0.1725], ["O", 0.0344, 0.4407, 0.8278], ["O", 0.8905, 0.1607, 0.9011], ["O", 0.127, 0.7129, 0.2886], ["Si", 0.001, 0.9117, 0.3456], ["O", 0.6561, 0.1189, 0.9024], ["O", 0.5524, 0.9911, 0.4495], ["O", 0.8389, 0.1774, 0.0955], ["Si", 0.5266, 0.1276, 0.8912], ["Si", 0.382, 0.7635, 0.3238], ["Hf", 0.7759, 0.5444, 0.4542], ["O", 0.8575, 0.4084, 0.4411], ["O", 0.8379, 0.286, 0.6208], ["O", 0.7559, 0.9533, 0.115], ["Si", 0.4136, 0.3687, 0.2184], ["O", 0.1614, 0.3455, 0.1746], ["O", 0.9116, 0.8548, 0.6768], ["O", 0.3286, 0.1288, 0.7052], ["O", 0.7217, 0.8488, 0.8125], ["Si", 0.9959, 0.9065, 0.5856]]}, "structure_after_r2scan": {"lattice_angstrom": [[11.912, -0.017, 0.015], [-0.017, 12.511, -0.059], [0.015, -0.059, 12.325]], "sites_fractional": [["O", 0.1836, 0.1924, 0.32], ["N", 0.286, 0.2184, 0.0377], ["O", 0.8276, 0.6769, 0.5331], ["O", 0.1222, 0.394, 0.3817], ["Hf", 0.3288, 0.5249, 0.6521], ["O", 0.7469, 0.483, 0.6371], ["O", 0.1206, 0.0586, 0.8061], ["Si", 0.8952, 0.0829, 0.4534], ["Si", 0.9289, 0.2272, 0.0211], ["Si", 0.4265, 0.9556, 0.4799], ["O", 0.1183, 0.9131, 0.6491], ["Hf", 0.7856, 0.0725, 0.9918], ["Si", 0.1662, 0.8105, 0.21], ["O", 0.4223, 0.9524, 0.6106], ["Hf", 0.9916, 0.6864, 0.3897], ["O", 0.9313, 0.8329, 0.2635], ["Hf", 0.9002, 0.8419, 0.8434], ["Si", 0.9102, 0.4194, 0.8889], ["Si", 0.2459, 0.3456, 0.0764], ["Si", 0.9063, 0.3158, 0.512], ["O", 0.0844, 0.8582, 0.8572], ["O", 0.4389, 0.5368, 0.5269], ["O", 0.187, 0.2629, 0.8352], ["O", 0.8687, 0.6097, 0.3276], ["Si", 0.0956, 0.4531, 0.496], ["Si", 0.1555, 0.8572, 0.9791], ["O", 0.5098, 0.4494, 0.2662], ["N", 0.8739, 0.7421, 0.9782], ["O", 0.6986, 0.7694, 0.1774], ["O", 0.4849, 0.1104, 0.0144], ["O", 0.3545, 0.6827, 0.6834], ["Hf", 0.1601, 0.1318, 0.9488], ["O", 0.6307, 0.3281, 0.6962], ["O", 0.0345, 0.5664, 0.4785], ["O", 0.855, 0.5308, 0.9258], ["N", 0.0879, 0.8191, 0.0929], ["Si", 0.4822, 0.6839, 0.7289], ["Si", 0.6788, 0.9501, 0.4586], ["N", 0.0037, 0.8456, 0.4645], ["O", 0.3971, 0.8396, 0.4258], ["O", 0.6236, 0.4752, 0.4648], ["O", 0.8232, 0.3639, 0.8076], ["O", 0.0214, 0.3662, 0.5624], ["O", 0.1881, 0.9822, 0.9988], ["O", 0.9606, 0.0323, 0.3481], ["Si", 0.3887, 0.0115, 0.7232], ["O", 0.6749, 0.6655, 0.9023], ["O", 0.3571, 0.412, 0.1155], ["O", 0.9236, 0.2065, 0.4443], ["O", 0.3337, 0.0359, 0.4305], ["N", 0.3514, 0.0482, 0.1742], ["O", 0.3523, 0.6434, 0.3505], ["Si", 0.1599, 0.391, 0.8573], ["Si", 0.3992, 0.9243, 0.1353], ["O", 0.261, 0.4387, 0.7836], ["O", 0.1285, 0.9255, 0.285], ["Si", 0.1961, 0.3213, 0.303], ["N", 0.3146, 0.8306, 0.2122], ["O", 0.1836, 0.4132, 0.9837], ["O", 0.493, 0.0309, 0.8066], ["O", 0.4979, 0.5521, 0.741], ["Hf", 0.5009, 0.5612, 0.3783], ["Si", 0.3962, 0.1597, 0.1016], ["O", 0.9242, 0.3534, 0.9996], ["Hf", 0.9056, 0.8427, 0.0984], ["O", 0.5961, 0.7105, 0.6591], ["O", 0.3287, 0.3497, 0.3192], ["O", 0.2586, 0.7781, 0.9412], ["N", 0.4857, 0.7728, 0.8403], ["O", 0.6237, 0.8551, 0.9936], ["O", 0.7644, 0.0493, 0.4403], ["O", 0.2053, 0.4809, 0.5636], ["O", 0.952, 0.0319, 0.5613], ["O", 0.8536, 0.6888, 0.7792], ["Si", 0.8116, 0.6472, 0.8995], ["Si", 0.761, 0.3628, 0.6923], ["Si", 0.1599, 0.942, 0.771], ["Si", 0.6478, 0.8777, 0.1187], ["O", 0.6908, 0.8576, 0.3641], ["O", 0.514, 0.7395, 0.2787], ["Hf", 0.2445, 0.0524, 0.3021], ["Si", 0.6242, 0.7865, 0.8832], ["O", 0.7068, 0.8928, 0.57], ["Hf", 0.5692, 0.4563, 0.6208], ["O", 0.4146, 0.3729, 0.6478], ["Hf", 0.7545, 0.7636, 0.6454], ["O", 0.4696, 0.2368, 0.849], ["O", 0.4057, 0.9021, 0.0055], ["O", 0.9041, 0.9481, 0.9693], ["Hf", 0.3483, 0.2746, 0.754], ["Si", 0.6484, 0.7529, 0.3008], ["O", 0.6581, 0.6419, 0.3661], ["Si", 0.3682, 0.8425, 0.8916], ["O", 0.0539, 0.1897, 0.0527], ["N", 0.3026, 0.9239, 0.7939], ["O", 0.4607, 0.2443, 0.1839], ["O", 0.5324, 0.9185, 0.1737], ["O", 0.034, 0.4307, 0.8313], ["O", 0.9, 0.1566, 0.9119], ["O", 0.1245, 0.7171, 0.2888], ["Si", 0.9999, 0.9104, 0.3459], ["O", 0.6624, 0.1202, 0.9012], ["O", 0.5518, 0.9942, 0.4478], ["O", 0.8315, 0.18, 0.1005], ["Si", 0.5289, 0.1276, 0.8906], ["Si", 0.3842, 0.7629, 0.3185], ["Hf", 0.7806, 0.5435, 0.4512], ["O", 0.8534, 0.4039, 0.4349], ["O", 0.8289, 0.2824, 0.6135], ["O", 0.7571, 0.9557, 0.12], ["Si", 0.4207, 0.3644, 0.2213], ["O", 0.161, 0.3472, 0.1799], ["O", 0.9113, 0.8588, 0.6759], ["O", 0.3339, 0.1275, 0.6975], ["O", 0.7212, 0.8489, 0.8094], ["Si", 0.9971, 0.9111, 0.5855]]}, "run_times": ["r²SCAN and HSE06 on the channel's crystal in our DFT code (8 atoms): 26 s on 16 vCPUs (Intel Xeon).", "melt, quench and vibrations of the glass with PET-MAD, 6 runs (116 atoms): 943 to 2,788 s each on 4 vCPUs (AMD EPYC, Intel Xeon).", "r²SCAN relaxation of the glass in our DFT code, 6 runs (116 atoms): 164 to 532 s each on 16 vCPUs (AMD EPYC, Intel Xeon).", "levels of the glass in our DFT code, once with HSE06 and twice with dielectric-dependent PBE0, 6 runs (116 atoms): 365 to 622 s each on 16 vCPUs (AMD EPYC, Intel Xeon).", "melt and quench of the insulator on the channel with PET-MAD, 10 runs (228 atoms): 996 to 1,320 s each on 16 vCPUs (AMD EPYC).", "r²SCAN relaxation of the stack in our DFT code, 10 runs (228 atoms): 113 to 448 s each on 16 vCPUs (Intel Xeon)."]}